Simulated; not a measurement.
{"formula": "Cs2TaI5Cl", "space_group": "I4mm", "property": "band gap", "method": {"name": "HSE06, without phonons or spin–orbit coupling", "program": "dft", "known_error": "In our one test on a magnet of a 4d or 5d metal HSE06's gap was about 2 eV wider than the measured one, and in 44 magnetic insulators of 3d metals it missed by 0.7 eV on average."}, "notes": ["Whether the gap is direct is judged in the zone of the magnetic cell, which is twice as large as the crystal's primitive cell and folds its bands.", "Spin–orbit coupling, which is left out, may narrow this gap.", "In our tests on 207 iodides, it took 0.2 eV off the gap in the median, and up to 0.5.", "An atomic sphere holds only a third to three quarters of a 4d or 5d ion's spin.", "The remaining notes are on the crystal's structure and ground state.", "The magnetic orders were compared without spin–orbit coupling, which is strong on Ta, and can change which is lowest.", "r²SCAN+rVV10 can choose the wrong magnetic order, or give one to a crystal that really has none."], "values": {"band_gap_eV": 1.3, "gap_type": "direct", "least_direct_gap_eV": 1.3, "band_gap_with_spin_orbit_eV": null, "sizes_of_the_largest_moments_within_atomic_spheres_μB": {"Ta": 0.53}}, "structure": {"cell": {"a": 8.266, "c": 10.747}, "sites": [["Cs", "4b", 0, 0.5, 0], ["Ta", "2a", 0, 0, 0.2451], ["I", "2a", 0, 0, 0.5028], ["I", "8c", 0.2414, 0.2414, 0.25], ["Cl", "2a", 0, 0, 0.0265]], "relaxed_in": "r²SCAN+rVV10", "starting_structure": "a calculated one from the Alexandria database"}, "ground_state": {"method": "r²SCAN+rVV10", "program": "dft", "energy_above_hull_meV_per_atom": 2, "band_gap_eV": 0.5, "band_gap_with_spin_orbit_eV": 0.46, "magnetic_order": "antiferromagnetic"}, "notes_on_the_results": {"notes": ["HSE06 with spin–orbit coupling isn't set up here for magnets. The change that the coupling makes in r²SCAN+rVV10 would leave a gap of 1.26 eV, but what it does to this partly filled shell there needn't hold in HSE06."]}, "run_times": {"this_property": ["HSE06 single point with band energies (18 atoms, 16 k-points, bands at 7 k-points, spin-polarised): 3.2 min on 32 vCPUs (Intel Xeon)."]}}